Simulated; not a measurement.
{"material": "Pb(001) on TiAl-ended Ti₃AlN(001) (antiperovskite structure)", "family": "metal films on conducting carbides and nitrides", "design": {"metal": "Pb(001)", "substrate": "Ti3AlN(001):TiAl"}, "interface": "Pb(001) on TiAl-ended Ti₃AlN(001) (antiperovskite structure)", "metal_structure": "fcc", "model": "A clean film on a clean face, at 0 K. It is strained to a common cell with at least six of its atoms to a layer, and never to a smaller one or a multiple of that, even where the two lattices match, so it usually meets the face at many different sites. The work of adhesion is the work to part them, or twice the metal's surface energy if that is less. The contact angle follows from it by the Young–Dupré equation.", "method": "r²SCAN+rVV10 with PAW at 450 eV, in the DFT code. The learned potential PET-MAD searched for the face's reconstruction and the film's placing, and DFT relaxed the lowest that it found, with the ceramic's lower half held and the film's outer layers rigid. There is no dipole correction. Each material's crystal and surface energy, and an insulator's band edges, were calculated once beforehand, and aren't among this design's timed runs.", "check_against_measurements": {"summary": "The work of adhesion was compared with published wetting, mostly read at second hand (Samsonov 1980, Xiao 1996, Nicholas 1998, Frage 2002, and others). Nearly all is of liquid drops, whose works were divided by 0.78, the median ratio of the liquids' measured tensions to the calculated surface energies. Only six pairs on these crystals were scored, too few for a verdict. Changes between Ag, Cu, Co and Ni on TiN were 0.89 J/m² off, against 1.68 for predicting none. The one change of substrate was 2.7 J/m² off, against a single doubtful angle for Co on ZrN, so the least change is supported only for a change of metal. On TiN and TiC, Ag, Cu, Co and Sn came out 0.5 to 1.2 J/m² too high. Pairs that reacted in the laboratory or were disputed were left out, though some are allowed here, such as Co on TiC. The angle was not scored, and the height is unchecked. Those six are all on the rock salt structure. Two that were found later, Cu on Mo₂C and Ag on Ti₂SnC, were missed by 0.1 and 0.2 J/m². The second was calculated to wet fully, so its value is just twice silver's surface energy. The other structures are unchecked, as are films of Sb, Bi and compounds.", "properties": {"work of adhesion": {"bar": "missed, with an error in a change of 1.30 J/m² where at most 0.45 was allowed, on 4 independent changes where 8 were needed", "least_change_taken_as_resolved": "1.5 J/m²"}}}, "warnings": ["This face's ending names its highest atoms, or an ionic crystal's highest cation, which needn't make up its whole outer plane."], "caution": "Some of these results are doubtful; see the notes after them.", "work_of_adhesion_J_per_m2": 0.93, "work_to_part_J_per_m2": 1.61, "work_to_part_before_sides_relax_J_per_m2": 1.86, "work_to_part_by_PET_MAD_J_per_m2": 1.28, "given_back_as_sides_relax_J_per_m2": {"film": 0.22, "ceramic": 0.03}, "contact_angle_degrees": 0, "metal_surface_energy_J_per_m2": 0.47, "ceramic_surface_energy_mean_of_both_faces_J_per_m2": 2.02, "first_layer_above_highest_ceramic_atom_angstrom": 2.34, "first_layer_to_nearest_ceramic_atom": {"Pb–Ti": {"least_angstrom": 2.97, "mean_angstrom": 3.11, "film_atoms": 11, "film_atoms_near_the_least": 10, "near_means_within_angstrom": 0.35}, "Pb–Al": {"least_angstrom": 2.85, "mean_angstrom": 3.0, "film_atoms": 11, "film_atoms_near_the_least": 11, "near_means_within_angstrom": 0.35}, "Pb–N": {"least_angstrom": 4.72, "mean_angstrom": 4.87, "film_atoms": 11, "film_atoms_near_the_least": 10, "near_means_within_angstrom": 0.35}}, "in_the_top_angstrom_of_a_cell_of_the_bare_face": "1 Ti and 1 Al", "area_angstrom2": 134.8, "film_principal_strains": [0.054, -0.0526], "angle_as_laid_between_film_shortest_in_plane_bond_and_face_shortest_repeat_degrees": 24.0, "k_mesh": [3, 2, 1], "crystals": ["Ti₃AlN is indexed in Pm-3m, with a = 4.105 Å, as DFT relaxed it. It started from the Materials Project's entry mp-10675, which PET-MAD relaxed first."], "structure_relaxed_by_PET_MAD": {"cell_angstrom": [[-8.209, 0.0, 0.0], [-4.105, -16.419, 0.0], [0.0, 0.0, 27.556]], "elements": ["Ti", "Ti", "Ti", "Ti", "Ti", "Ti", "Ti", "Ti", "Al", "Al", "Al", "Al", "Al", "Al", "Al", "Al", "Ti", "Ti", "Ti", "Ti", "Ti", "Ti", "Ti", "Ti", "Ti", "Ti", "Ti", "Ti", "Ti", "Ti", "Ti", "Ti", "N", "N", "N", "N", "N", "N", "N", "N", "Ti", "Ti", "Ti", "Ti", "Ti", "Ti", "Ti", "Ti", "Al", "Al", "Al", "Al", "Al", "Al", "Al", "Al", "Ti", "Ti", "Ti", "Ti", "Ti", "Ti", "Ti", "Ti", "Ti", "Ti", "Ti", "Ti", "Ti", "Ti", "Ti", "Ti", "N", "N", "N", "N", "N", "N", "N", "N", "Pb", "Pb", "Pb", "Pb", "Pb", "Pb", "Pb", "Pb", "Pb", "Pb", "Pb", "Pb", "Pb", "Pb", "Pb", "Pb", "Pb", "Pb", "Pb", "Pb", "Pb", "Pb", "Pb", "Pb", "Pb", "Pb", "Pb", "Pb", "Pb", "Pb", "Pb", "Pb", "Pb", "Pb", "Pb", "Pb", "Pb", "Pb", "Pb", "Pb", "Pb", "Pb", "Pb", "Pb"], "positions_angstrom": [[-6.183, -14.408, 11.843], [-6.18, -10.264, 11.878], [-6.162, -6.141, 11.875], [-10.218, -14.396, 11.832], [-10.223, -10.267, 11.867], [-2.086, -6.121, 11.864], [-2.107, -1.99, 11.86], [-6.122, -1.992, 11.846], [-8.191, -12.335, 11.734], [-8.218, -8.203, 11.709], [-8.227, -4.067, 11.743], [-4.106, -12.336, 11.746], [-4.1, -8.225, 11.694], [-4.111, -4.08, 11.723], [-4.107, 0.018, 11.621], [-8.202, -0.004, 11.662], [-6.137, -12.313, 9.758], [-6.165, -8.209, 9.794], [-6.174, -4.103, 9.755], [-10.275, -12.313, 9.752], [-2.049, -8.21, 9.787], [-2.05, -4.101, 9.756], [-2.037, -0.0, 9.752], [-6.171, 0.0, 9.747], [-8.21, -14.344, 9.755], [-8.212, -10.293, 9.772], [-8.217, -6.135, 9.766], [-4.106, -14.351, 9.735], [-4.109, -10.28, 9.76], [-4.113, -6.135, 9.765], [-4.111, -2.067, 9.755], [-8.217, -2.072, 9.736], [-6.156, -14.365, 9.78], [-6.16, -10.262, 9.792], [-6.164, -6.155, 9.786], [-10.262, -14.364, 9.773], [-10.263, -10.263, 9.784], [-2.06, -6.154, 9.782], [-2.058, -2.052, 9.786], [-6.162, -2.053, 9.779], [-6.157, -14.366, 7.698], [-6.157, -10.262, 7.698], [-6.157, -6.157, 7.698], [-10.262, -14.366, 7.698], [-10.262, -10.262, 7.698], [-2.052, -6.157, 7.698], [-2.052, -2.052, 7.698], [-6.157, -2.052, 7.698], [-8.209, -12.314, 7.698], [-8.209, -8.209, 7.698], [-8.209, -4.105, 7.698], [-4.105, -12.314, 7.698], [-4.105, -8.209, 7.698], [-4.105, -4.105, 7.698], [-4.105, 0.0, 7.698], [0.0, 0.0, 7.698], [-6.157, -12.314, 5.819], [-6.157, -8.209, 5.819], [-6.157, -4.104, 5.819], [-10.262, -12.314, 5.819], [-2.052, -8.209, 5.819], [-2.052, -4.104, 5.819], [-6.157, -16.419, 5.819], [-10.262, -16.419, 5.819], [-8.209, -14.366, 5.82], [-8.209, -10.262, 5.82], [-8.209, -6.157, 5.82], [-4.104, -14.366, 5.82], [-4.104, -10.262, 5.82], [-4.104, -6.157, 5.82], [-4.104, -2.052, 5.82], [-8.209, -2.052, 5.82], [-6.156, -14.366, 5.5], [-6.156, -10.261, 5.5], [-6.156, -6.157, 5.5], [-10.261, -14.366, 5.5], [-10.261, -10.261, 5.5], [-2.052, -6.157, 5.5], [-2.052, -2.052, 5.5], [-6.156, -2.052, 5.5], [-12.222, -10.09, 14.152], [-8.081, -9.597, 14.359], [-12.354, -6.698, 14.196], [-12.283, -14.73, 14.135], [-10.0, -12.467, 14.204], [-14.629, -12.498, 14.375], [-14.755, -20.194, 14.384], [-12.285, -18.014, 14.183], [-16.318, -16.753, 14.435], [-12.474, -22.65, 14.153], [-18.328, -20.384, 14.211], [-13.553, -10.111, 17.014], [-10.247, -8.672, 16.802], [-6.986, -7.26, 16.897], [-15.566, -14.652, 16.886], [-12.184, -13.141, 16.982], [-8.8, -11.666, 17.036], [-17.224, -19.087, 16.918], [-13.929, -17.548, 16.966], [-10.645, -16.177, 16.71], [-15.814, -22.109, 17.122], [-12.394, -20.576, 16.888], [-11.201, -10.831, 19.579], [-7.842, -9.338, 19.579], [-12.693, -7.846, 19.579], [-13.067, -15.309, 19.579], [-9.708, -13.816, 19.579], [-14.559, -12.324, 19.579], [-14.932, -19.787, 19.579], [-11.574, -18.294, 19.579], [-16.425, -16.801, 19.579], [-13.44, -22.772, 19.579], [-18.291, -21.279, 19.579], [-13.626, -10.085, 22.056], [-10.268, -8.592, 22.056], [-6.91, -7.099, 22.056], [-15.492, -14.562, 22.056], [-12.134, -13.07, 22.056], [-8.775, -11.577, 22.056], [-17.358, -19.04, 22.056], [-14.0, -17.548, 22.056], [-10.641, -16.055, 22.056], [-15.865, -22.026, 22.056], [-12.507, -20.533, 22.056]]}, "structure_relaxed_by_DFT": {"cell_angstrom": [[-8.209, 0.0, 0.0], [-4.105, -16.419, 0.0], [0.0, 0.0, 27.556]], "elements": ["Ti", "Ti", "Ti", "Ti", "Ti", "Ti", "Ti", "Ti", "Al", "Al", "Al", "Al", "Al", "Al", "Al", "Al", "Ti", "Ti", "Ti", "Ti", "Ti", "Ti", "Ti", "Ti", "Ti", "Ti", "Ti", "Ti", "Ti", "Ti", "Ti", "Ti", "N", "N", "N", "N", "N", "N", "N", "N", "Ti", "Ti", "Ti", "Ti", "Ti", "Ti", "Ti", "Ti", "Al", "Al", "Al", "Al", "Al", "Al", "Al", "Al", "Ti", "Ti", "Ti", "Ti", "Ti", "Ti", "Ti", "Ti", "Ti", "Ti", "Ti", "Ti", "Ti", "Ti", "Ti", "Ti", "N", "N", "N", "N", "N", "N", "N", "N", "Pb", "Pb", "Pb", "Pb", "Pb", "Pb", "Pb", "Pb", "Pb", "Pb", "Pb", "Pb", "Pb", "Pb", "Pb", "Pb", "Pb", "Pb", "Pb", "Pb", "Pb", "Pb", "Pb", "Pb", "Pb", "Pb", "Pb", "Pb", "Pb", "Pb", "Pb", "Pb", "Pb", "Pb", "Pb", "Pb", "Pb", "Pb", "Pb", "Pb", "Pb", "Pb", "Pb", "Pb"], "positions_angstrom": [[-6.161, -14.388, 11.833], [-6.218, -10.29, 11.855], [-6.136, -6.14, 11.844], [-10.27, -14.4, 11.81], [-10.22, -10.274, 11.837], [-2.113, -6.135, 11.833], [-2.085, -2.021, 11.838], [-6.152, -2.029, 11.819], [-8.206, -12.35, 11.722], [-8.22, -8.194, 11.708], [-8.229, -4.086, 11.774], [-4.11, -12.329, 11.779], [-4.109, -8.241, 11.697], [-4.112, -4.08, 11.714], [-4.113, 0.006, 11.666], [-8.212, -0.008, 11.679], [-6.137, -12.32, 9.781], [-6.167, -8.212, 9.802], [-6.182, -4.108, 9.775], [-10.284, -12.322, 9.772], [-2.05, -8.215, 9.785], [-2.043, -4.103, 9.774], [-2.047, -0.001, 9.765], [-6.166, -0.005, 9.754], [-8.21, -14.357, 9.759], [-8.213, -10.294, 9.786], [-8.216, -6.14, 9.785], [-4.106, -14.347, 9.767], [-4.107, -10.279, 9.784], [-4.11, -6.134, 9.78], [-4.109, -2.062, 9.758], [-8.215, -2.07, 9.769], [-6.155, -14.37, 9.761], [-6.161, -10.266, 9.766], [-6.16, -6.16, 9.761], [-10.265, -14.373, 9.752], [-10.264, -10.268, 9.76], [-2.06, -6.161, 9.756], [-2.057, -2.054, 9.762], [-6.164, -2.06, 9.754], [-6.157, -14.366, 7.698], [-6.157, -10.262, 7.698], [-6.157, -6.157, 7.698], [-10.262, -14.366, 7.698], [-10.262, -10.262, 7.698], [-2.052, -6.157, 7.698], [-2.052, -2.052, 7.698], [-6.157, -2.052, 7.698], [-8.209, -12.314, 7.698], [-8.209, -8.209, 7.698], [-8.209, -4.105, 7.698], [-4.105, -12.314, 7.698], [-4.105, -8.209, 7.698], [-4.105, -4.105, 7.698], [-4.105, 0.0, 7.698], [0.0, 0.0, 7.698], [-6.157, -12.314, 5.819], [-6.157, -8.209, 5.819], [-6.157, -4.104, 5.819], [-10.262, -12.314, 5.819], [-2.052, -8.209, 5.819], [-2.052, -4.104, 5.819], [-6.157, -16.419, 5.819], [-10.262, -16.419, 5.819], [-8.209, -14.366, 5.82], [-8.209, -10.262, 5.82], [-8.209, -6.157, 5.82], [-4.104, -14.366, 5.82], [-4.104, -10.262, 5.82], [-4.104, -6.157, 5.82], [-4.104, -2.052, 5.82], [-8.209, -2.052, 5.82], [-6.156, -14.366, 5.5], [-6.156, -10.261, 5.5], [-6.156, -6.157, 5.5], [-10.261, -14.366, 5.5], [-10.261, -10.261, 5.5], [-2.052, -6.157, 5.5], [-2.052, -2.052, 5.5], [-6.156, -2.052, 5.5], [-12.253, -10.127, 14.093], [-8.144, -9.611, 14.287], [-12.301, -6.76, 14.174], [-12.392, -14.774, 14.131], [-10.047, -12.538, 14.119], [-14.628, -12.414, 14.255], [-14.714, -20.262, 14.259], [-12.265, -18.088, 14.152], [-16.279, -16.969, 14.461], [-12.497, -22.681, 14.08], [-18.313, -20.471, 14.124], [-13.521, -10.102, 16.996], [-10.222, -8.613, 16.702], [-6.986, -7.27, 16.775], [-15.651, -14.673, 16.682], [-12.073, -13.071, 16.885], [-8.744, -11.646, 16.913], [-17.259, -19.038, 16.856], [-13.934, -17.499, 16.917], [-10.558, -16.111, 16.675], [-15.816, -22.025, 17.04], [-12.395, -20.549, 16.719], [-11.179, -10.818, 19.404], [-7.821, -9.325, 19.404], [-12.672, -7.832, 19.404], [-13.045, -15.295, 19.404], [-9.686, -13.803, 19.404], [-14.538, -12.31, 19.404], [-14.911, -19.773, 19.404], [-11.552, -18.281, 19.404], [-16.403, -16.788, 19.404], [-13.418, -22.758, 19.404], [-18.269, -21.266, 19.404], [-13.605, -10.071, 21.881], [-10.246, -8.579, 21.881], [-6.888, -7.086, 21.881], [-15.47, -14.549, 21.881], [-12.112, -13.056, 21.881], [-8.754, -11.564, 21.881], [-17.336, -19.027, 21.881], [-13.978, -17.534, 21.881], [-10.619, -16.042, 21.881], [-15.844, -22.012, 21.881], [-12.485, -20.52, 21.881]]}, "work_of_adhesion_is_capped": "The calculated work to part is larger than the metal's own work of cohesion, so the work of adhesion is the latter. The work to part is the interface's, and a margin of under about 0.1 J/m² doesn't settle which would break first.", "notes_on_the_results": {"warnings": ["The first layer's atoms have moved sideways against one another by 0.8 Å in rms, so that layer has turned or rearranged under the rest of the film, and the results are for that structure. In PET-MAD this placing takes 1.28 J/m² to part, against a median of 1.27 for all 16."]}, "run_times": ["search of a film's placings with PET-MAD (124 atoms): 146 s on 16 vCPUs (AMD EPYC).", "r²SCAN+rVV10 relaxation of a slab, 5 runs (44 to 124 atoms): 26 to 413 s each on 16 vCPUs (AMD EPYC)."]}